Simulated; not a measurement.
{"formula": "BaY2Se4", "space_group": "Pnma", "property": "Raman spectrum", "method": {"name": "harmonic modes at Γ, from force constants by displacements in r²SCAN+rVV10, and Born charges and Raman tensors by perturbation theory in r²SCAN, with Placzek's formula for a powder's areas at 532 nm and 300 K, off resonance", "program": "The DFT code, with our own scripts for the modes, their symmetries and their areas", "known_error": "In our tests on 40 insulators, half of 110 measured Raman lines were met within 1.4%, and nine in ten within 7%; the line of largest area was the one that is measured strongest in 8 of 10 crystals (whose spectra we took from memory), and no efficiency was set against a measured one."}, "notes": ["Strongest means of largest area. Widths aren't calculated, and a narrow line may stand taller.", "Only a few kinds of bond are examined in naming a mode's motion, so it may also stretch others.", "The remaining notes are on the crystal's structure and ground state.", "The gap in r²SCAN+rVV10 is typically 20 to 30% too narrow, by our tests."], "caution": "Some of these results are doubtful; see the notes after them.", "structure": {"cell": {"a": 12.729, "b": 4.182, "c": 15.1}, "sites": [["Ba", "4c", 0.2408, 0.25, 0.1645], ["Y", "4c", 0.0648, 0.25, 0.3915], ["Y", "4c", 0.0795, 0.25, 0.9003], ["Se", "4c", 0.0855, 0.25, 0.5773], ["Se", "4c", 0.2935, 0.25, 0.8363], ["Se", "4c", 0.3733, 0.25, 0.5253], ["Se", "4c", 0.4762, 0.25, 0.2832]], "relaxed_in": "r²SCAN+rVV10", "starting_structure": "a calculated one from the Materials Project"}, "values": {"lines_allowed_by_symmetry": 42, "strongest_line_cm-1": 178, "strongest_line_percent_of_area": 17, "strongest_line_efficiency_1e-9_per_cm_per_sr": 150, "total_efficiency_1e-9_per_cm_per_sr": 900, "lines": [{"frequency_cm-1": 40, "symmetry": "Ag", "area_percent_of_strongest": null, "kinetic_energy_and_motion": "Se 48%, Y 30%, Ba 22%"}, {"frequency_cm-1": 53, "symmetry": "B1g", "area_percent_of_strongest": 16, "kinetic_energy_and_motion": "Se 37%, Ba 37%, Y 26%"}, {"frequency_cm-1": 62, "symmetry": "B2g", "area_percent_of_strongest": 6, "kinetic_energy_and_motion": "Ba 45%, Se 31%, Y 24%"}, {"frequency_cm-1": 63, "symmetry": "B3g", "area_percent_of_strongest": 5, "kinetic_energy_and_motion": "Ba 55%, Se 28%, Y 17%"}, {"frequency_cm-1": 64, "symmetry": "Ag", "area_percent_of_strongest": 20, "kinetic_energy_and_motion": "Ba 61%, Se 30%"}, {"frequency_cm-1": 69, "symmetry": "B3g", "area_percent_of_strongest": 26, "kinetic_energy_and_motion": "Y 54%, Se 46%"}, {"frequency_cm-1": 70, "symmetry": "B1g", "area_percent_of_strongest": 5, "kinetic_energy_and_motion": "Se 44%, Y 39%, Ba 18%"}, {"frequency_cm-1": 73, "symmetry": "B2g", "area_percent_of_strongest": "<1", "kinetic_energy_and_motion": "Ba 39%, Se 37%, Y 24%"}, {"frequency_cm-1": 76, "symmetry": "Ag", "area_percent_of_strongest": 5, "kinetic_energy_and_motion": "Ba 45%, Se 29%, Y 26%"}, {"frequency_cm-1": 77, "symmetry": "B2g", "area_percent_of_strongest": 3, "kinetic_energy_and_motion": "Se 80%"}, {"frequency_cm-1": 78, "symmetry": "B3g", "area_percent_of_strongest": 16, "kinetic_energy_and_motion": "Ba 36%, Y 33%, Se 31%"}, {"frequency_cm-1": 85, "symmetry": "B1g", "area_percent_of_strongest": 4, "kinetic_energy_and_motion": "Y 40%, Ba 39%, Se 21%"}, {"frequency_cm-1": 97, "symmetry": "Ag", "area_percent_of_strongest": 17, "kinetic_energy_and_motion": "Se 75%, Y 18%"}, {"frequency_cm-1": 101, "symmetry": "B2g", "area_percent_of_strongest": "<1", "kinetic_energy_and_motion": "Se 47%, Ba 30%, Y 24%"}, {"frequency_cm-1": 103, "symmetry": "B2g", "area_percent_of_strongest": 14, "kinetic_energy_and_motion": "Se 53%, Ba 29%, Y 18%"}, {"frequency_cm-1": 109, "symmetry": "Ag", "area_percent_of_strongest": 72, "kinetic_energy_and_motion": "Se 69%, Ba 27%"}, {"frequency_cm-1": 116, "symmetry": "B2g", "area_percent_of_strongest": 2, "kinetic_energy_and_motion": "Se 47%, Ba 35%, Y 18%"}, {"frequency_cm-1": 117, "symmetry": "Ag", "area_percent_of_strongest": 5, "kinetic_energy_and_motion": "Se 63%, Y 30%"}, {"frequency_cm-1": 122, "symmetry": "Ag", "area_percent_of_strongest": 6, "kinetic_energy_and_motion": "Se 59%, Y 25%, Ba 16%"}, {"frequency_cm-1": 132, "symmetry": "B2g", "area_percent_of_strongest": "<1", "kinetic_energy_and_motion": "Se 72%, Y 26%"}, {"frequency_cm-1": 133, "symmetry": "B1g", "area_percent_of_strongest": 22, "kinetic_energy_and_motion": "Se 96%"}, {"frequency_cm-1": 134, "symmetry": "B3g", "area_percent_of_strongest": 22, "kinetic_energy_and_motion": "Se 98%"}, {"frequency_cm-1": 138, "symmetry": "B2g", "area_percent_of_strongest": 2, "kinetic_energy_and_motion": "Se 94%"}, {"frequency_cm-1": 138, "symmetry": "B3g", "area_percent_of_strongest": 7, "kinetic_energy_and_motion": "Se 87%"}, {"frequency_cm-1": 138, "symmetry": "B1g", "area_percent_of_strongest": "<1", "kinetic_energy_and_motion": "Se 96%"}, {"frequency_cm-1": 138, "symmetry": "Ag", "area_percent_of_strongest": 50, "kinetic_energy_and_motion": "Se 88%"}, {"frequency_cm-1": 152, "symmetry": "B1g", "area_percent_of_strongest": 2, "kinetic_energy_and_motion": "Se 55%, Y 44%; stretches Y–Se"}, {"frequency_cm-1": 152, "symmetry": "B3g", "area_percent_of_strongest": 3, "kinetic_energy_and_motion": "Se 60%, Y 39%; stretches Y–Se"}, {"frequency_cm-1": 153, "symmetry": "B2g", "area_percent_of_strongest": 6, "kinetic_energy_and_motion": "Se 69%, Y 31%; stretches Y–Se"}, {"frequency_cm-1": 157, "symmetry": "Ag", "area_percent_of_strongest": 27, "kinetic_energy_and_motion": "Se 67%, Y 29%"}, {"frequency_cm-1": 160, "symmetry": "B3g", "area_percent_of_strongest": 5, "kinetic_energy_and_motion": "Se 50%, Y 50%; stretches Y–Se"}, {"frequency_cm-1": 160, "symmetry": "B1g", "area_percent_of_strongest": 6, "kinetic_energy_and_motion": "Se 52%, Y 48%; stretches Y–Se"}, {"frequency_cm-1": 161, "symmetry": "B2g", "area_percent_of_strongest": "<1", "kinetic_energy_and_motion": "Se 70%, Y 26%"}, {"frequency_cm-1": 166, "symmetry": "Ag", "area_percent_of_strongest": 27, "kinetic_energy_and_motion": "Y 52%, Se 47%; stretches Y–Se"}, {"frequency_cm-1": 172, "symmetry": "Ag", "area_percent_of_strongest": 8, "kinetic_energy_and_motion": "Se 77%, Y 22%; stretches Y–Se"}, {"frequency_cm-1": 178, "symmetry": "Ag", "area_percent_of_strongest": 100, "kinetic_energy_and_motion": "Se 70%, Y 28%; stretches Y–Se"}, {"frequency_cm-1": 189, "symmetry": "B2g", "area_percent_of_strongest": 20, "kinetic_energy_and_motion": "Y 58%, Se 40%; stretches Y–Se"}, {"frequency_cm-1": 196, "symmetry": "B2g", "area_percent_of_strongest": 2, "kinetic_energy_and_motion": "Se 62%, Y 33%; stretches Y–Se"}, {"frequency_cm-1": 208, "symmetry": "Ag", "area_percent_of_strongest": 40, "kinetic_energy_and_motion": "Y 76%, Se 22%; stretches Y–Se"}, {"frequency_cm-1": 210, "symmetry": "B2g", "area_percent_of_strongest": 1, "kinetic_energy_and_motion": "Se 49%, Y 48%; stretches Y–Se"}, {"frequency_cm-1": 221, "symmetry": "Ag", "area_percent_of_strongest": 10, "kinetic_energy_and_motion": "Se 55%, Y 43%; stretches Y–Se"}, {"frequency_cm-1": 230, "symmetry": "B2g", "area_percent_of_strongest": 2, "kinetic_energy_and_motion": "Y 50%, Se 48%; stretches Y–Se"}], "optical_modes_by_where_symmetry_allows_them": {"Raman": "14Ag + 7B1g + 14B2g + 7B3g", "infrared": "13B1u + 6B2u + 13B3u", "neither Raman nor infrared": "7Au"}, "mean_electronic_permittivity": 6.17}, "ground_state": {"method": "r²SCAN+rVV10", "program": "dft", "energy_above_hull_meV_per_atom": 0, "magnetic_order": "none"}, "notes_on_the_results": {"notes": ["Its lines under 50 cm⁻¹ aren't counted among the strongest, in the shares or in the efficiencies. They lie close to the laser's own line, and their areas go nearly as the inverse square of an unsure frequency. As calculated, and in percent of the strongest line above 50 cm⁻¹, the area is 17 at 40 cm⁻¹.", "The line at 109 cm⁻¹ is 72% as strong as the strongest, so the calculation's error could make them change places.", "In the vibration at 178 cm⁻¹, with the largest move of an atom taken as 0.1 Å, the first-order changes of length include −0.13 to +0.15 Å for Y–Se (2.82 to 2.89 Å long, and changing most at 2.89) and −0.01 to +0.06 Å for Ba–Se (3.30 to 3.49 Å long, and changing most at 3.30).", "For the three strongest lines above 50 cm⁻¹, the sites with at least 15% of the kinetic energy are: Se2 (22%), Se4 (18%), Se3 (18%) and Y1 (18%) in the Ag line at 178 cm⁻¹; Se2 (56%) and Ba (27%) in the Ag line at 109 cm⁻¹; Se3 (44%) and Se2 (26%) in the Ag line at 138 cm⁻¹. An element's sites are numbered in the structure's order.", "With a least direct gap of only 1.73 eV in r²SCAN+rVV10, the Raman strengths are rough, and in our test a gap of 1.2 eV gave ZnO the wrong strongest line. They grow fast as a gap narrows, so any error in the gap shows in them, and a laser of 2.33 eV that is near the real gap, or above it, gives other strengths, by resonance.", "A separate calculation of its harmonic spectrum, by frozen waves, found no imaginary mode at its own wavevectors."]}, "run_times": {"this_property": ["r²SCAN+rVV10 finite-difference Γ-point phonons with their ground state (28 atoms, 24 k-points): 5.6 min on 16 vCPUs (AMD EPYC).", "r²SCAN DFPT permittivity and Born charges with their ground state (28 atoms, 24 k-points, further k-points of its own for the field's response): 1.7 min on 16 vCPUs (AMD EPYC).", "r²SCAN DFPT Raman tensors and χ⁽²⁾ with their ground state (28 atoms, 24 k-points, 120-point k-mesh for the density and further k-points of its own for the field's response): 19 min on 16 vCPUs (Intel Xeon).", "Together these used 7.0 vCPU-hours."]}}